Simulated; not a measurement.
{"formula": "C10H16B2N2O2", "space_group": "C2/c", "property": "band gap", "method": {"name": "HSE06, without phonons or spin–orbit coupling, but for the values that name the coupling", "program": "dft", "known_error": "In our tests on crystals of molecules or rare-gas atoms, HSE06's gap was 2 to 4.6 eV narrower than our G₀W₀'s and 3.8 narrower than one measured band gap, though 0.3 above one edge of absorption."}, "notes": ["HSE06's band edges were sought on its k-mesh, at points where the ground state's bands lie at or near their edges, and where its own levels pointed to a narrower gap. So a place that symmetry doesn't fix is usually taken from those bands, and is only rough.", "Coordinates of k are in the reciprocal axes of the conventional cell."], "values": {"band_gap_eV": 4.49, "gap_type": "indirect, but nearly direct", "valence_top_at": "Γ", "conduction_bottom_at": "zone-boundary point k = (0.5, 0.5, 0)", "least_direct_gap_eV": 4.51, "least_direct_gap_at": "near k = (0, 0.49, 0)", "band_gap_with_spin_orbit_eV": 4.49}, "structure": {"cell": {"a": 11.562, "b": 11.056, "c": 8.661, "beta": 91.4}, "sites": [["C", "8f", 0.0346, 0.0467, 0.1856], ["C", "8f", 0.0361, 0.2657, 0.1856], ["C", "8f", 0.0695, 0.1557, 0.1221], ["C", "8f", 0.1349, 0.3064, 0.7163], ["C", "8f", 0.215, 0.4371, 0.5236], ["H", "8f", 0.0618, 0.0376, 0.6341], ["H", "8f", 0.0845, 0.3062, 0.8206], ["H", "8f", 0.1026, 0.2357, 0.6374], ["H", "8f", 0.1249, 0.158, 0.0228], ["H", "8f", 0.1996, 0.3685, 0.4339], ["H", "8f", 0.2088, 0.4739, 0.9706], ["H", "8f", 0.1971, 0.0762, 0.429], ["H", "8f", 0.2246, 0.2842, 0.7486], ["B", "8f", 0.0555, 0.483, 0.1876], ["O", "8f", 0.0785, 0.3685, 0.1229], ["N", "8f", 0.1307, 0.4244, 0.6439]], "relaxed_in": "r²SCAN+rVV10", "starting_structure": "a measured one from the Crystallography Open Database"}, "ground_state": {"method": "r²SCAN+rVV10", "program": "dft", "energy_above_hull_meV_per_atom": 231, "band_gap_eV": 3.64, "magnetic_order": "none"}, "notes_on_the_results": {"notes": ["Spin–orbit coupling doesn't change the gap in r²SCAN on this structure, and so is taken not to change HSE06's.", "The remaining notes are on the crystal's structure and ground state.", "Its volume ends 6% smaller than in the measured structure from which it began. The calculation leaves out thermal and zero-point expansion."]}, "run_times": {"this_property": ["HSE06 single point with band energies (64 atoms, 12 k-points, bands at 5 k-points): 49 s on 16 vCPUs (Intel Xeon).", "r²SCAN single point, 2 runs (64 atoms): 8 s (16 k-points) and 26 s (100 k-points) on 16 vCPUs (Intel Xeon).", "r²SCAN single point with band energies, 3 runs (64 atoms, 16 k-points): from 10 s (bands at 10 k-points) to 21 s (bands at 48 k-points) on 16 vCPUs (Intel Xeon), summing to 47 s.", "r²SCAN+SOC single point with band energies (64 atoms, 16 k-points, with a search for the band edges over many further k-points): 30 s on 16 vCPUs (Intel Xeon).", "Together these used 43 vCPU-minutes.", "Of these, the runs added for a study of the band edges with spin–orbit coupling (methods run: r²SCAN, r²SCAN+SOC) used 30 vCPU-minutes.", "A calculation may also rest on runs that weren't added for it."]}}